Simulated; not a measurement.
{"formula": "Cu2GaCrO4", "space_group": "P-3m1", "property": "lattice thermal conductivity", "of": {"temperature_K": 600}, "method": {"name": "the phonons' Boltzmann equation with three-phonon, four-phonon and isotope scattering but none by spins, and wave-like tunnelling between branches, on forces from r²SCAN+U", "program": "The DFT code, phono3py 4.13 and FourPhonon 1.3, with our own scripts for the force constants", "known_error": "In our test of r²SCAN near 300 K on 44 crystals that are bonded in three dimensions, it lay typically 13% above single crystals' measured values and 50% above polycrystals', and one in ten was off by a factor of 2. None of those was a metal or a magnet, or held hydrogen."}, "notes": ["The conductivity is a mean over directions, for the perfect lattice as it is at 0 K, whether or not that survives to this temperature.", "The force constants were fitted to the forces in 28 randomly displaced supercells, with Born charges found by perturbation theory with PBEsol+U, on the crystal as relaxed in that, with a U of 2.8 eV on Cr.", "The strongest bonds set the cubic forces' share, which says little of a loosely held atom.", "The carriers' medians are weighted by the heat that each mode carries, and that of the free path needn't be the product of the other two. These medians follow whichever modes still carry the heat, so more scattering can raise them.", "Branches are counted from the lowest at each wavevector.", "The phonons' mesh has 1,445 wavevectors, and a listed mode's share of the heat is that of all its equivalent wavevectors together. The modes nearest Γ also stand for the longer waves that the mesh misses, so their shares, and those of the lowest frequencies, depend on the mesh. The four-phonon rates are sampled at random, so the lifetime and share of a mode that is scattered mostly that way can be far off.", "Tunnelling between branches is in the conductivity, and is left out of the shares of the heat and of the medians.", "The crystal is taken as perfectly ordered, and any mixing of its elements on one kind of site, as in a solid solution, would usually lower the conductivity, and greatly if their masses differ widely.", "An element's sites are numbered in the order in which the structure lists them.", "The heat capacity and the diffusivity too are the vibrations' alone.", "Wavevectors q are in the reciprocal axes of the conventional cell.", "The remaining notes are on the crystal's structure and ground state.", "In our tests on oxides, the gap in r²SCAN with a U missed measured ones by 0.5 eV on average, and was about as often too wide as too narrow.", "r²SCAN+U can choose the wrong magnetic order, or give one to a crystal that really has none."], "caution": "The crystal's structure or ground state is in some doubt; see the notes after the results.", "values": {"conductivity_W_per_m_K": 16, "conductivity_by_axis_W_per_m_K": {"a": 14, "b": 14, "c": 21}, "isotopically_pure_conductivity_W_per_m_K": 16, "conductivity_in_100_nm_grains_W_per_m_K": 9.5, "conductivity_by_axis_within_one_100_nm_grain_W_per_m_K": {"a": 8.7, "b": 8.7, "c": 11}, "frequency_below_which_heat_is_carried_in_100_nm_grains_cm-1": {"50%": 135, "90%": 309}, "percent_of_heat_by_the_lowest_three_branches_in_100_nm_grains": 28, "lattice_thermal_diffusivity_mm2_per_s": 4.6, "isochoric_heat_capacity_MJ_per_m3_K": 3.51, "heat_carriers": {"median_free_path_nm": 64, "median_speed_km_per_s": 3.6, "median_lifetime_ps": 13, "percent_of_heat_capacity_that_carries_half_the_heat": 0.8}, "frequency_below_which_heat_is_carried_cm-1": {"50%": 75, "90%": 246}, "percent_of_heat_by_frequency_cm-1": {"0 to 50": 27, "50 to 100": 30, "100 to 150": 14, "150 to 200": 12, "200 to 250": 8, "250 to 300": 3, "300 to 350": 3, "over 350": 4}, "percent_of_heat_by_branch": {"1": 20, "2": 16, "3": 10, "4": 5, "5": 16, "6": 3, "7 to 24": 29}, "modes_that_carry_the_most_heat": [{"branch": 1, "at": "q = (1/17, 0, 0)", "equivalent_wavevectors": 6, "frequency_cm-1": 18, "speed_km_per_s": 2.5, "lifetime_ps": 340, "percent_of_heat": 5.0}, {"branch": 5, "at": "q = (0, 0, 1/5)", "equivalent_wavevectors": 2, "frequency_cm-1": 54, "speed_km_per_s": 9.1, "lifetime_ps": 63, "percent_of_heat": 3.3}, {"branch": 3, "at": "q = (1/17, 0, 0)", "equivalent_wavevectors": 6, "frequency_cm-1": 47, "speed_km_per_s": 5.7, "lifetime_ps": 41, "percent_of_heat": 3.2}, {"branch": 3, "at": "q = (1/17, 0, 1/5)", "equivalent_wavevectors": 6, "frequency_cm-1": 63, "speed_km_per_s": 7.1, "lifetime_ps": 30, "percent_of_heat": 2.9}, {"branch": 1, "at": "q = (0, 0, 1/5)", "equivalent_wavevectors": 2, "frequency_cm-1": 14, "speed_km_per_s": 2.4, "lifetime_ps": 830, "percent_of_heat": 2.9}, {"branch": 2, "at": "q = (0, 0, 1/5)", "equivalent_wavevectors": 2, "frequency_cm-1": 14, "speed_km_per_s": 2.4, "lifetime_ps": 830, "percent_of_heat": 2.9}, {"branch": 2, "at": "q = (0, 1/17, 1/5)", "equivalent_wavevectors": 6, "frequency_cm-1": 41, "speed_km_per_s": 4.0, "lifetime_ps": 61, "percent_of_heat": 1.9}, {"branch": 2, "at": "q = (1/17, 0, 1/5)", "equivalent_wavevectors": 6, "frequency_cm-1": 41, "speed_km_per_s": 4.1, "lifetime_ps": 59, "percent_of_heat": 1.9}], "heat_capacity_weighted_anharmonic_linewidth_percent_of_frequency": 3.1, "that_linewidth_without_four_phonon_scattering_percent": 1.6, "cubic_forces_at_classical_thermal_displacements_percent_of_harmonic": 22, "four_phonon_percent_of_heat_carrying_phonons_scattering": 19, "tunnelling_percent_of_conductivity": 2}, "structure": {"cell": {"a": 2.969, "c": 11.415}, "sites": [["Cu", "2d", "1/3", "2/3", 0.2505], ["Ga", "1a", 0, 0, 0], ["Cr", "1b", 0, 0, 0.5], ["O", "2d", "1/3", "2/3", 0.0883], ["O", "2d", "1/3", "2/3", 0.4112]], "relaxed_in": "r²SCAN+U (U = 1 eV on Cr)", "starting_structure": "a calculated one from the Open Quantum Materials Database"}, "ground_state": {"method": "r²SCAN+U", "program": "dft", "energy_above_hull_meV_per_atom": 0, "magnetic_order": "antiferromagnetic"}, "notes_on_the_results": {"notes": ["The forces are those of the antiferromagnetic state that was calculated, at 0 K. Its spins then have less symmetry than the crystal, so the fit averages the force constants over their domains, and misses the harmonic forces by 2.8%. Heat that the spins carry is left out, and so is their scattering of phonons. That scattering would lower the lattice's part, above all where the spins are disordered. In our test at 300 K, MnF₂, MnO and MnTe, and NiO and Fe₂O₃ with a U, came out at 0.7 to 1.4 times their measured conductivities, but Cr₂O₃ at 3.4 times.", "The conductivity would be 33% higher without four-phonon scattering, and unchanged in the relaxation-time approximation.", "Our own correction for the longest sound waves, which phono3py's mesh samples poorly, gives 12% of the conductivity.", "The grains' walls are taken to scatter every phonon. The conductivity in grains includes 0.34 W/(m K) of tunnelling, which was calculated again with the walls' scattering added to the modes' widths. The values by axis within one grain include tunnelling.", "By the fitted force constants, the lowest optical mode at Γ is 57 cm⁻¹, moving the atoms mostly perpendicular to c, with 36% of its kinetic energy on Ga, 32% on Cr and 32% on O (18% on O2 and 14% on O1); and the lowest mode of the waves that double the cell, at A, is 34 cm⁻¹, moving the atoms mostly perpendicular to c, with 51% of its kinetic energy on Ga, 27% on Cu and 22% on O (22% on O1). Under 40 cm⁻¹ the fit can be off by tens of cm⁻¹, and can hide a weak instability. A mode can be low because its atoms are heavy, so these shares needn't show which atom is held most loosely.", "A separate calculation of its harmonic spectrum, by frozen waves, found no imaginary mode at its own wavevectors.", "The remaining notes are on the crystal's structure and ground state.", "In its magnetic order, a distortion shifts atoms by up to 0.01 Å, which is averaged out in the structure that is given."]}, "run_times": {"this_property": ["Drawing of randomly displaced supercells: 2 s on 4 vCPUs (Intel Xeon).", "r²SCAN+U single point, 32 runs (spin-polarised): from 66 s (160 atoms, 3 k-points) to 5.9 min (160 atoms, 16 k-points) on 16 vCPUs (AMD EPYC), summing to 64 min.", "PBEsol+U single point (32 atoms, 35 k-points, spin-polarised): 23 s on 4 vCPUs (AMD EPYC).", "PBEsol+U single point (32 atoms, 120 k-points, spin-polarised): 26 s on 16 vCPUs (AMD EPYC).", "PBEsol+U relaxation (32 atoms, 35 k-points, spin-polarised, 6 steps): 22 s on 16 vCPUs (AMD EPYC).", "PBEsol+U single point with band energies, 2 runs (32 atoms, 120 k-points, spin-polarised): 33 s (bands at 53 k-points) and 44 s (bands at 74 k-points) on 16 vCPUs (AMD EPYC).", "PBEsol+U DFPT permittivity and Born charges with their ground state (32 atoms, 64 k-points, further k-points of its own for the field's response, spin-polarised): 2.7 min on 16 vCPUs (AMD EPYC).", "phono3py and FourPhonon, phonon Boltzmann transport with three-phonon scattering and randomly sampled four-phonon processes, after a fit of force constants to given forces (8 atoms, 1,445 three-phonon q-points): 8.1 min on 16 vCPUs (AMD EPYC).", "Together these used 20 vCPU-hours."]}}